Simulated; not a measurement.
{"formula": "ZrNiAuAl", "space_group": "P6_3mc", "property": "optical response and colour of a metal", "method": {"name": "r²SCAN", "program": "dft", "known_error": "In our tests on 21 metals, its reflectance near 633 nm missed the measured one by 4 percentage points in the median, but by 19 to 28 in copper, TiN and AuAl₂, and in an earlier test by 38 in VN."}, "notes": ["The spectrum is that of independent particles, without local fields or spin–orbit coupling. The free electrons' damping isn't calculated, but taken as 0.1 eV. The transitions between bands are smeared by 0.1 eV, and their lifetimes, which would smooth peaks and dips, are left out.", "A reflectance is a flat surface's at normal incidence, and the colour is that of its mirror reflection in daylight. They and ε are means over polarisations. The film is free-standing and has that mean ε, and the sunlight is AM1.5G. The sphere is far smaller than the wavelength, and a value for a range is a mean over photon energy.", "r²SCAN puts the filled d bands of Au too high, so any transitions from them begin too low, in a true metal by some tenths of an eV. These are the figures of the magnetic order that is given, and can change much with that order. The plasma energy and colour can be far off if the moments are false.", "The lowest plasmon is taken as the first energy at which ε₁ rises through zero with an ε₂ under 2, or under 5 if that zero is sharp. The strongest peak of energy loss can lie far higher. Over 8 eV ε₁ often grazes zero, so the plasmon can be many eV wide, and another zero could have counted. Its energy hasn't been tested against measurement."], "caution": "The crystal's structure or ground state is in some doubt; see the notes after the results.", "values": {"unscreened_plasma_energy_of_free_electrons_eV": 3.03, "least_unscreened_plasma_energy_over_polarisations_eV": 2.23, "polarisation_of_plasmon_and_onset": "across c", "lowest_plasmon_eV": 14.59, "interband_onset_eV": null, "reflectance_percent": {"450 nm": 52, "550 nm": 48, "633 nm": 44, "650 nm": 43}, "permittivity_at_633_nm": {"ε1": 14, "ε2": 14}, "interband_ε2": {"0.5 eV": 13, "0.75 eV": 27, "1 eV": 33, "1.25 eV": 21, "1.5 eV": 13, "2 eV": 15, "3 eV": 17, "5 eV": 10}, "colour_CIELAB": {"L*": 75, "a*": -3, "b*": -3, "C*": 4}, "sunlight_absorbed_by_an_opaque_piece_percent": 51, "daylight_through_a_10_nm_film_percent": 22, "width_of_hyperbolic_range_eV": 0.0, "absorption_of_a_small_sphere_in_water_um2_per_um3": {"400 to 700 nm": 10, "700 to 1350 nm": 6.2}, "mean_interband_ε2_from_800_to_2500_nm": 23}, "structure": {"cell": {"a": 4.255, "c": 8.377}, "sites": [["Zr", "2b", "1/3", "2/3", 0], ["Ni", "2b", "1/3", "2/3", 0.3355], ["Au", "2b", "1/3", "2/3", 0.6654], ["Al", "2a", 0, 0, 0.2754]], "relaxed_in": "r²SCAN", "starting_structure": "a calculated one from the Open Quantum Materials Database"}, "ground_state": {"method": "r²SCAN", "program": "dft", "energy_above_hull_meV_per_atom": 35, "magnetic_order": "ferromagnetic", "kind_of_order_is_decided_in_this_method": false}, "notes_on_the_results": {"notes": ["The free electrons' plasma energy is 3.03 eV (3.4 across c and 2.2 along c). The plasmon is given for light polarised across c, where the crystal conducts best. That polarisation's ε₁ first rises through zero at 0.55 eV, but with an ε₂ of 23 that is too damped to count as a plasmon. The lowest zero that is sharp, or has little loss, is the plasmon at 14.59 eV. By axis, the lowest plasmons are: none under 8 eV (a zero at 0.55 eV is too damped) across c and 5.56 eV (a zero at 0.37 eV is too damped) along c.", "Up to 8 eV, the mean ε₂ of the transitions between bands has local peaks of 35 at 0.9 eV and 24 at 2.6 eV. For light polarised across c, the ε₂ of the transitions between bands is already over 1 at 0.3 eV, the lowest energy that is looked at, so no onset is given. A clear window, in which it stays under 1 just above the plasmon, is looked for only where the plasmon lies under 5 eV.", "At 633 nm, depending on the polarisation, it reflects 42% across c and 47% along c, a contrast of 5 points.", "Between 0.5 and 5 eV, a small sphere of it in water absorbs with its most prominent peak at 1.48 eV, where its cross-section for each volume is 10 μm² per μm³ and ε is 1.2 + 11i for the polarisation that absorbs most. By 5 eV that cross-section has risen further, to 53. The sphere's plasmon needs ε₁ near −3.5 and a small ε₂.", "From 3.89 eV to 5.02 eV, ε₁ is negative for one polarisation and positive for another, and that is the widest of several such stretches. But to count as hyperbolic it has to be larger in size than ε₂ in both, and no such range is 0.05 eV wide. Within that stretch it comes nearest at 4.31 eV, where ε is 2.9 + 11i across c and −3.5 + 13i along c.", "The remaining notes are on the crystal's structure and ground state.", "The magnetic order is undecided, since the lowest states are too close to rank with confidence. DFT often gives a metal weak moments that the real one lacks, so this one's may not be real."]}, "run_times": {"this_property": ["r²SCAN single point with independent-particle optics (8 atoms, 864 k-points, 114 bands, k·p interpolation between the k-points, spin-polarised): 4.5 min on 4 vCPUs (Intel Xeon)."]}}